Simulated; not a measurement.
{"formula": "C22H12MnO8", "space_group": "P-1", "property": "infrared spectrum", "method": {"name": "r²SCAN+rVV10, from the harmonic vibrations at Γ and the Born charges, with those charges from Berry phases, and with the electronic permittivity in HSE06", "program": "dft", "known_error": "In our tests of r²SCAN on 200 measured infrared and Raman lines of 41 crystals, half of the frequencies were within 1.6% and nine in ten within 7%, soft ones worst, but no intensity was compared with a measurement; none of those tests was on a magnet."}, "notes": ["In our tests HSE06's electronic permittivity was 5% below the measured one in MnO, and 7 to 25% below PBEsol+U's in four oxides.", "By symmetry, the optical modes are 63Ag, seen in Raman spectra alone; and 63Au, seen in infrared spectra alone.", "Only a few kinds of bond are examined in naming a mode's motion, so it may also stretch others.", "The lines are at their harmonic, transverse frequencies. Stability away from Γ wasn't calculated. Intensities are areas, averaged over directions and for a mole of the formula as it's written. A relative one has the largest as 100, and is null where symmetry forbids the line. Only the main shares of the kinetic energy are given.", "The remaining notes are on the crystal's structure and ground state.", "Without a U, the gap in r²SCAN+rVV10 of a compound with moments on an open d shell can be several times too narrow.", "r²SCAN+rVV10 can choose the wrong magnetic order, or give one to a crystal that really has none."], "caution": "Some of these results are doubtful; see the notes after them.", "values": {"infrared_active_lines": 63, "strongest_line_cm-1": 2915, "its_intensity_km_per_mol": 8491, "total_intensity_km_per_mol": 22342, "highest_polar_longitudinal_frequency_cm-1": 3205, "lines": [{"frequency_cm-1": 68, "symmetry": "Ag", "relative_intensity": null, "raman_active": true, "kinetic_energy": "C 51%, O 46%", "motion": "turns C₂₂H₁₂O₈ groups"}, {"frequency_cm-1": 87, "symmetry": "Ag", "relative_intensity": null, "raman_active": true, "kinetic_energy": "C 78%, O 17%", "motion": "turns C₂₂H₁₂O₈ groups"}, {"frequency_cm-1": 96, "symmetry": "Au", "relative_intensity": 0, "raman_active": false, "kinetic_energy": "O 46%, C 40%", "motion": "bends C₂₂H₁₂O₈ groups"}, {"frequency_cm-1": 104, "symmetry": "Au", "relative_intensity": 0, "raman_active": false, "kinetic_energy": "C 47%, O 32%, Mn 18%", "motion": "bends C₂₂H₁₂O₈ groups"}, {"frequency_cm-1": 109, "symmetry": "Ag", "relative_intensity": null, "raman_active": true, "kinetic_energy": "O 60%, C 36%"}, {"frequency_cm-1": 113, "symmetry": "Au", "relative_intensity": 0, "raman_active": false, "kinetic_energy": "O 69%, C 25%", "motion": "bends C₂₂H₁₂O₈ groups"}, {"frequency_cm-1": 123, "symmetry": "Ag", "relative_intensity": null, "raman_active": true, "kinetic_energy": "O 81%, C 17%"}, {"frequency_cm-1": 126, "symmetry": "Ag", "relative_intensity": null, "raman_active": true, "kinetic_energy": "C 50%, O 44%", "motion": "bends C₂₂H₁₂O₈ groups"}, {"frequency_cm-1": 134, "symmetry": "Au", "relative_intensity": 0, "raman_active": false, "kinetic_energy": "O 47%, C 44%", "motion": "bends C₂₂H₁₂O₈ groups"}, {"frequency_cm-1": 134, "symmetry": "Ag", "relative_intensity": null, "raman_active": true, "kinetic_energy": "O 61%, C 36%", "motion": "bends C₂₂H₁₂O₈ groups"}, {"frequency_cm-1": 155, "symmetry": "Au", "relative_intensity": 0, "raman_active": false, "kinetic_energy": "O 56%, Mn 22%, C 20%", "motion": "bends C₂₂H₁₂O₈ groups"}, {"frequency_cm-1": 165, "symmetry": "Ag", "relative_intensity": null, "raman_active": true, "kinetic_energy": "O 59%, C 36%", "motion": "bends C₂₂H₁₂O₈ groups"}, {"frequency_cm-1": 167, "symmetry": "Au", "relative_intensity": 2, "raman_active": false, "kinetic_energy": "O 45%, Mn 42%"}, {"frequency_cm-1": 175, "symmetry": "Au", "relative_intensity": 0, "raman_active": false, "kinetic_energy": "C 51%, O 22%, Mn 17%", "motion": "bends C₂₂H₁₂O₈ groups"}, {"frequency_cm-1": 185, "symmetry": "Au", "relative_intensity": 0, "raman_active": false, "kinetic_energy": "Mn 44%, C 42%"}, {"frequency_cm-1": 187, "symmetry": "Ag", "relative_intensity": null, "raman_active": true, "kinetic_energy": "C 65%, O 21%", "motion": "bends C₂₂H₁₂O₈ groups"}, {"frequency_cm-1": 189, "symmetry": "Au", "relative_intensity": 0, "raman_active": false, "kinetic_energy": "O 41%, C 27%, Mn 27%", "motion": "bends C₂₂H₁₂O₈ groups"}, {"frequency_cm-1": 195, "symmetry": "Ag", "relative_intensity": null, "raman_active": true, "kinetic_energy": "C 54%, O 42%", "motion": "bends C₂₂H₁₂O₈ groups"}, {"frequency_cm-1": 206, "symmetry": "Au", "relative_intensity": 0, "raman_active": false, "kinetic_energy": "O 48%, C 39%", "motion": "bends C₂₂H₁₂O₈ groups"}, {"frequency_cm-1": 214, "symmetry": "Ag", "relative_intensity": null, "raman_active": true, "kinetic_energy": "C 54%, O 39%", "motion": "bends C₂₂H₁₂O₈ groups"}, {"frequency_cm-1": 229, "symmetry": "Ag", "relative_intensity": null, "raman_active": true, "kinetic_energy": "C 50%, O 47%", "motion": "bends C₂₂H₁₂O₈ groups"}, {"frequency_cm-1": 257, "symmetry": "Au", "relative_intensity": 1, "raman_active": false, "kinetic_energy": "C 40%, Mn 34%, O 22%", "motion": "bends C₂₂H₁₂O₈ groups"}, {"frequency_cm-1": 273, "symmetry": "Ag", "relative_intensity": null, "raman_active": true, "kinetic_energy": "C 54%, O 38%", "motion": "bends C₂₂H₁₂O₈ groups"}, {"frequency_cm-1": 293, "symmetry": "Au", "relative_intensity": 3, "raman_active": false, "kinetic_energy": "O 68%, C 19%", "motion": "bends C₂₂H₁₂O₈ groups"}, {"frequency_cm-1": 299, "symmetry": "Ag", "relative_intensity": null, "raman_active": true, "kinetic_energy": "O 69%, C 28%", "motion": "bends C₂₂H₁₂O₈ groups"}, {"frequency_cm-1": 306, "symmetry": "Au", "relative_intensity": 2, "raman_active": false, "kinetic_energy": "C 62%, O 26%", "motion": "bends C₂₂H₁₂O₈ groups"}, {"frequency_cm-1": 331, "symmetry": "Au", "relative_intensity": 1, "raman_active": false, "kinetic_energy": "C 50%, O 39%", "motion": "bends C₂₂H₁₂O₈ groups"}, {"frequency_cm-1": 351, "symmetry": "Ag", "relative_intensity": null, "raman_active": true, "kinetic_energy": "O 59%, C 39%", "motion": "bends C₂₂H₁₂O₈ groups"}, {"frequency_cm-1": 358, "symmetry": "Au", "relative_intensity": 0, "raman_active": false, "kinetic_energy": "C 65%, O 26%", "motion": "bends C₂₂H₁₂O₈ groups"}, {"frequency_cm-1": 373, "symmetry": "Ag", "relative_intensity": null, "raman_active": true, "kinetic_energy": "C 63%, O 30%", "motion": "bends C₂₂H₁₂O₈ groups"}, {"frequency_cm-1": 378, "symmetry": "Au", "relative_intensity": 0, "raman_active": false, "kinetic_energy": "C 44%, O 44%", "motion": "bends C₂₂H₁₂O₈ groups"}, {"frequency_cm-1": 431, "symmetry": "Ag", "relative_intensity": null, "raman_active": true, "kinetic_energy": "C 73%, H 26%", "motion": "bends C₂₂H₁₂O₈ groups"}, {"frequency_cm-1": 433, "symmetry": "Au", "relative_intensity": 0, "raman_active": false, "kinetic_energy": "C 73%, H 26%", "motion": "bends C₂₂H₁₂O₈ groups"}, {"frequency_cm-1": 442, "symmetry": "Ag", "relative_intensity": null, "raman_active": true, "kinetic_energy": "C 64%, O 26%", "motion": "bends C₂₂H₁₂O₈ groups"}, {"frequency_cm-1": 451, "symmetry": "Au", "relative_intensity": 0, "raman_active": false, "kinetic_energy": "C 64%, O 23%", "motion": "bends C₂₂H₁₂O₈ groups"}, {"frequency_cm-1": 458, "symmetry": "Ag", "relative_intensity": null, "raman_active": true, "kinetic_energy": "C 59%, O 34%", "motion": "bends C₂₂H₁₂O₈ groups"}, {"frequency_cm-1": 508, "symmetry": "Au", "relative_intensity": 1, "raman_active": false, "kinetic_energy": "C 61%, O 32%", "motion": "bends C₂₂H₁₂O₈ groups"}, {"frequency_cm-1": 535, "symmetry": "Ag", "relative_intensity": null, "raman_active": true, "kinetic_energy": "C 57%, O 32%", "motion": "bends C₂₂H₁₂O₈ groups"}, {"frequency_cm-1": 551, "symmetry": "Au", "relative_intensity": 2, "raman_active": false, "kinetic_energy": "C 49%, O 42%", "motion": "bends C₂₂H₁₂O₈ groups"}, {"frequency_cm-1": 558, "symmetry": "Au", "relative_intensity": 0, "raman_active": false, "kinetic_energy": "C 61%, O 20%, H 18%", "motion": "bends C₂₂H₁₂O₈ groups"}, {"frequency_cm-1": 572, "symmetry": "Ag", "relative_intensity": null, "raman_active": true, "kinetic_energy": "C 59%, O 24%, H 17%", "motion": "bends C₂₂H₁₂O₈ groups"}, {"frequency_cm-1": 577, "symmetry": "Au", "relative_intensity": 1, "raman_active": false, "kinetic_energy": "C 58%, O 29%", "motion": "bends C₂₂H₁₂O₈ groups"}, {"frequency_cm-1": 598, "symmetry": "Ag", "relative_intensity": null, "raman_active": true, "kinetic_energy": "C 74%, O 22%", "motion": "bends C₂₂H₁₂O₈ groups"}, {"frequency_cm-1": 645, "symmetry": "Ag", "relative_intensity": null, "raman_active": true, "kinetic_energy": "C 91%", "motion": "bends C₂₂H₁₂O₈ groups"}, {"frequency_cm-1": 646, "symmetry": "Au", "relative_intensity": 0, "raman_active": false, "kinetic_energy": "C 92%", "motion": "bends C₂₂H₁₂O₈ groups"}, {"frequency_cm-1": 658, "symmetry": "Ag", "relative_intensity": null, "raman_active": true, "kinetic_energy": "C 69%, O 23%", "motion": "bends C₂₂H₁₂O₈ groups"}, {"frequency_cm-1": 693, "symmetry": "Ag", "relative_intensity": null, "raman_active": true, "kinetic_energy": "C 73%, O 23%", "motion": "bends C₂₂H₁₂O₈ groups"}, {"frequency_cm-1": 698, "symmetry": "Au", "relative_intensity": 0, "raman_active": false, "kinetic_energy": "C 71%, O 21%", "motion": "bends C₂₂H₁₂O₈ groups"}, {"frequency_cm-1": 716, "symmetry": "Au", "relative_intensity": 2, "raman_active": false, "kinetic_energy": "C 74%, O 17%", "motion": "bends C₂₂H₁₂O₈ groups"}, {"frequency_cm-1": 724, "symmetry": "Ag", "relative_intensity": null, "raman_active": true, "kinetic_energy": "C 78%, H 17%", "motion": "bends C₂₂H₁₂O₈ groups"}, {"frequency_cm-1": 736, "symmetry": "Au", "relative_intensity": 0, "raman_active": false, "kinetic_energy": "C 72%, H 19%", "motion": "bends C₂₂H₁₂O₈ groups"}, {"frequency_cm-1": 762, "symmetry": "Ag", "relative_intensity": null, "raman_active": true, "kinetic_energy": "C 53%, O 41%", "motion": "bends C₂₂H₁₂O₈ groups"}, {"frequency_cm-1": 773, "symmetry": "Ag", "relative_intensity": null, "raman_active": true, "kinetic_energy": "C 73%, H 22%", "motion": "bends C₂₂H₁₂O₈ groups"}, {"frequency_cm-1": 784, "symmetry": "Au", "relative_intensity": 1, "raman_active": false, "kinetic_energy": "C 80%", "motion": "bends C₂₂H₁₂O₈ groups"}, {"frequency_cm-1": 794, "symmetry": "Au", "relative_intensity": 0, "raman_active": false, "kinetic_energy": "C 84%", "motion": "bends C₂₂H₁₂O₈ groups"}, {"frequency_cm-1": 801, "symmetry": "Ag", "relative_intensity": null, "raman_active": true, "kinetic_energy": "C 79%, H 17%", "motion": "bends C₂₂H₁₂O₈ groups"}, {"frequency_cm-1": 812, "symmetry": "Au", "relative_intensity": 0, "raman_active": false, "kinetic_energy": "C 50%, O 43%", "motion": "bends C₂₂H₁₂O₈ groups"}, {"frequency_cm-1": 822, "symmetry": "Ag", "relative_intensity": null, "raman_active": true, "kinetic_energy": "C 60%, O 29%", "motion": "stretches C–C symmetrically"}, {"frequency_cm-1": 833, "symmetry": "Ag", "relative_intensity": null, "raman_active": true, "kinetic_energy": "C 82%", "motion": "bends C₂₂H₁₂O₈ groups"}, {"frequency_cm-1": 839, "symmetry": "Au", "relative_intensity": 2, "raman_active": false, "kinetic_energy": "C 59%, O 30%", "motion": "stretches C–C symmetrically"}, {"frequency_cm-1": 868, "symmetry": "Au", "relative_intensity": 0, "raman_active": false, "kinetic_energy": "H 69%, C 30%", "motion": "bends C₂₂H₁₂O₈ groups"}, {"frequency_cm-1": 870, "symmetry": "Ag", "relative_intensity": null, "raman_active": true, "kinetic_energy": "H 69%, C 31%", "motion": "bends C₂₂H₁₂O₈ groups"}, {"frequency_cm-1": 895, "symmetry": "Ag", "relative_intensity": null, "raman_active": true, "kinetic_energy": "H 66%, C 34%", "motion": "bends C₂₂H₁₂O₈ groups"}, {"frequency_cm-1": 899, "symmetry": "Au", "relative_intensity": 2, "raman_active": false, "kinetic_energy": "H 66%, C 33%", "motion": "bends C₂₂H₁₂O₈ groups"}, {"frequency_cm-1": 913, "symmetry": "Ag", "relative_intensity": null, "raman_active": true, "kinetic_energy": "H 55%, C 43%", "motion": "bends C₂₂H₁₂O₈ groups"}, {"frequency_cm-1": 919, "symmetry": "Au", "relative_intensity": 0, "raman_active": false, "kinetic_energy": "H 62%, C 38%", "motion": "bends C₂₂H₁₂O₈ groups"}, {"frequency_cm-1": 928, "symmetry": "Ag", "relative_intensity": null, "raman_active": true, "kinetic_energy": "C 73%, O 15%", "motion": "stretches C–C"}, {"frequency_cm-1": 974, "symmetry": "Ag", "relative_intensity": null, "raman_active": true, "kinetic_energy": "H 84%", "motion": "bends C₂₂H₁₂O₈ groups"}, {"frequency_cm-1": 982, "symmetry": "Au", "relative_intensity": 5, "raman_active": false, "kinetic_energy": "H 89%", "motion": "bends C₂₂H₁₂O₈ groups"}, {"frequency_cm-1": 994, "symmetry": "Ag", "relative_intensity": null, "raman_active": true, "kinetic_energy": "H 75%, C 25%", "motion": "bends C₂₂H₁₂O₈ groups"}, {"frequency_cm-1": 995, "symmetry": "Au", "relative_intensity": 0, "raman_active": false, "kinetic_energy": "H 75%, C 25%", "motion": "bends C₂₂H₁₂O₈ groups"}, {"frequency_cm-1": 1025, "symmetry": "Ag", "relative_intensity": null, "raman_active": true, "kinetic_energy": "H 73%, C 27%", "motion": "bends C₂₂H₁₂O₈ groups"}, {"frequency_cm-1": 1026, "symmetry": "Au", "relative_intensity": 0, "raman_active": false, "kinetic_energy": "H 74%, C 25%", "motion": "bends C₂₂H₁₂O₈ groups"}, {"frequency_cm-1": 1030, "symmetry": "Au", "relative_intensity": 0, "raman_active": false, "kinetic_energy": "C 76%, H 24%", "motion": "bends C₂₂H₁₂O₈ groups"}, {"frequency_cm-1": 1035, "symmetry": "Ag", "relative_intensity": null, "raman_active": true, "kinetic_energy": "C 66%, H 34%", "motion": "bends C₂₂H₁₂O₈ groups"}, {"frequency_cm-1": 1058, "symmetry": "Au", "relative_intensity": 0, "raman_active": false, "kinetic_energy": "C 73%, H 24%", "motion": "stretches C–C"}, {"frequency_cm-1": 1119, "symmetry": "Ag", "relative_intensity": null, "raman_active": true, "kinetic_energy": "C 78%, O 18%", "motion": "stretches C–C"}, {"frequency_cm-1": 1133, "symmetry": "Au", "relative_intensity": 0, "raman_active": false, "kinetic_energy": "H 72%, C 27%", "motion": "bends C₂₂H₁₂O₈ groups"}, {"frequency_cm-1": 1136, "symmetry": "Ag", "relative_intensity": null, "raman_active": true, "kinetic_energy": "H 73%, C 26%", "motion": "bends C₂₂H₁₂O₈ groups"}, {"frequency_cm-1": 1160, "symmetry": "Au", "relative_intensity": 0, "raman_active": false, "kinetic_energy": "C 54%, H 27%, O 19%"}, {"frequency_cm-1": 1163, "symmetry": "Ag", "relative_intensity": null, "raman_active": true, "kinetic_energy": "C 53%, H 28%, O 20%"}, {"frequency_cm-1": 1164, "symmetry": "Au", "relative_intensity": 1, "raman_active": false, "kinetic_energy": "C 48%, H 34%, O 18%"}, {"frequency_cm-1": 1203, "symmetry": "Ag", "relative_intensity": null, "raman_active": true, "kinetic_energy": "H 77%, C 17%", "motion": "bends C₂₂H₁₂O₈ groups"}, {"frequency_cm-1": 1206, "symmetry": "Au", "relative_intensity": 3, "raman_active": false, "kinetic_energy": "H 76%, C 20%", "motion": "bends C₂₂H₁₂O₈ groups"}, {"frequency_cm-1": 1264, "symmetry": "Au", "relative_intensity": 0, "raman_active": false, "kinetic_energy": "C 73%, H 27%", "motion": "stretches C–C"}, {"frequency_cm-1": 1282, "symmetry": "Ag", "relative_intensity": null, "raman_active": true, "kinetic_energy": "H 62%, C 30%", "motion": "bends C₂₂H₁₂O₈ groups"}, {"frequency_cm-1": 1287, "symmetry": "Ag", "relative_intensity": null, "raman_active": true, "kinetic_energy": "H 53%, C 35%", "motion": "bends C₂₂H₁₂O₈ groups"}, {"frequency_cm-1": 1294, "symmetry": "Au", "relative_intensity": 33, "raman_active": false, "kinetic_energy": "C 41%, H 39%, O 21%"}, {"frequency_cm-1": 1307, "symmetry": "Au", "relative_intensity": 0, "raman_active": false, "kinetic_energy": "C 65%, H 32%", "motion": "stretches C–C antisymmetrically"}, {"frequency_cm-1": 1311, "symmetry": "Ag", "relative_intensity": null, "raman_active": true, "kinetic_energy": "C 79%, H 16%", "motion": "stretches C–C"}, {"frequency_cm-1": 1330, "symmetry": "Ag", "relative_intensity": null, "raman_active": true, "kinetic_energy": "H 67%, C 31%", "motion": "bends C₂₂H₁₂O₈ groups"}, {"frequency_cm-1": 1335, "symmetry": "Au", "relative_intensity": 2, "raman_active": false, "kinetic_energy": "H 52%, C 45%", "motion": "bends C₂₂H₁₂O₈ groups"}, {"frequency_cm-1": 1349, "symmetry": "Au", "relative_intensity": 4, "raman_active": false, "kinetic_energy": "C 89%", "motion": "stretches C–C antisymmetrically"}, {"frequency_cm-1": 1366, "symmetry": "Ag", "relative_intensity": null, "raman_active": true, "kinetic_energy": "C 91%", "motion": "stretches C–C antisymmetrically"}, {"frequency_cm-1": 1376, "symmetry": "Au", "relative_intensity": 4, "raman_active": false, "kinetic_energy": "C 82%", "motion": "stretches C–C antisymmetrically"}, {"frequency_cm-1": 1399, "symmetry": "Ag", "relative_intensity": null, "raman_active": true, "kinetic_energy": "C 71%, O 25%", "motion": "stretches C–O"}, {"frequency_cm-1": 1415, "symmetry": "Au", "relative_intensity": 4, "raman_active": false, "kinetic_energy": "C 82%", "motion": "stretches C–C"}, {"frequency_cm-1": 1431, "symmetry": "Ag", "relative_intensity": null, "raman_active": true, "kinetic_energy": "C 71%, H 27%", "motion": "stretches C–C"}, {"frequency_cm-1": 1442, "symmetry": "Au", "relative_intensity": 2, "raman_active": false, "kinetic_energy": "C 78%, H 19%", "motion": "stretches C–C"}, {"frequency_cm-1": 1464, "symmetry": "Au", "relative_intensity": 6, "raman_active": false, "kinetic_energy": "C 47%, H 44%"}, {"frequency_cm-1": 1467, "symmetry": "Ag", "relative_intensity": null, "raman_active": true, "kinetic_energy": "C 45%, H 45%"}, {"frequency_cm-1": 1502, "symmetry": "Au", "relative_intensity": 0, "raman_active": false, "kinetic_energy": "C 70%, H 30%", "motion": "stretches C–C"}, {"frequency_cm-1": 1533, "symmetry": "Ag", "relative_intensity": null, "raman_active": true, "kinetic_energy": "C 66%, H 33%", "motion": "stretches C–C"}, {"frequency_cm-1": 1537, "symmetry": "Au", "relative_intensity": 0, "raman_active": false, "kinetic_energy": "C 70%, H 29%", "motion": "stretches C–C antisymmetrically"}, {"frequency_cm-1": 1544, "symmetry": "Ag", "relative_intensity": null, "raman_active": true, "kinetic_energy": "C 90%", "motion": "stretches C–C antisymmetrically"}, {"frequency_cm-1": 1557, "symmetry": "Ag", "relative_intensity": null, "raman_active": true, "kinetic_energy": "C 74%, O 26%", "motion": "stretches C–O antisymmetrically"}, {"frequency_cm-1": 1578, "symmetry": "Au", "relative_intensity": 19, "raman_active": false, "kinetic_energy": "C 73%, O 25%", "motion": "stretches C–O antisymmetrically"}, {"frequency_cm-1": 1587, "symmetry": "Au", "relative_intensity": 10, "raman_active": false, "kinetic_energy": "C 86%", "motion": "stretches C–C"}, {"frequency_cm-1": 1587, "symmetry": "Ag", "relative_intensity": null, "raman_active": true, "kinetic_energy": "C 91%", "motion": "stretches C–C"}, {"frequency_cm-1": 1623, "symmetry": "Ag", "relative_intensity": null, "raman_active": true, "kinetic_energy": "C 91%", "motion": "stretches C–C antisymmetrically"}, {"frequency_cm-1": 1632, "symmetry": "Au", "relative_intensity": 12, "raman_active": false, "kinetic_energy": "C 89%", "motion": "stretches C–C antisymmetrically"}, {"frequency_cm-1": 1637, "symmetry": "Ag", "relative_intensity": null, "raman_active": true, "kinetic_energy": "C 90%", "motion": "stretches C–C antisymmetrically"}, {"frequency_cm-1": 1647, "symmetry": "Au", "relative_intensity": 27, "raman_active": false, "kinetic_energy": "C 70%, O 25%", "motion": "stretches C–O"}, {"frequency_cm-1": 1665, "symmetry": "Ag", "relative_intensity": null, "raman_active": true, "kinetic_energy": "C 68%, O 26%", "motion": "stretches C–O"}, {"frequency_cm-1": 2915, "symmetry": "Au", "relative_intensity": 100, "raman_active": false, "kinetic_energy": "H 93%", "motion": "stretches O–H"}, {"frequency_cm-1": 2920, "symmetry": "Ag", "relative_intensity": null, "raman_active": true, "kinetic_energy": "H 93%", "motion": "stretches O–H"}, {"frequency_cm-1": 3156, "symmetry": "Ag", "relative_intensity": null, "raman_active": true, "kinetic_energy": "H 92%", "motion": "stretches C–H"}, {"frequency_cm-1": 3156, "symmetry": "Au", "relative_intensity": 0, "raman_active": false, "kinetic_energy": "H 92%", "motion": "stretches C–H"}, {"frequency_cm-1": 3163, "symmetry": "Au", "relative_intensity": 0, "raman_active": false, "kinetic_energy": "H 92%", "motion": "stretches C–H"}, {"frequency_cm-1": 3165, "symmetry": "Ag", "relative_intensity": null, "raman_active": true, "kinetic_energy": "H 92%", "motion": "stretches C–H"}, {"frequency_cm-1": 3170, "symmetry": "Ag", "relative_intensity": null, "raman_active": true, "kinetic_energy": "H 91%", "motion": "stretches C–H"}, {"frequency_cm-1": 3171, "symmetry": "Au", "relative_intensity": 0, "raman_active": false, "kinetic_energy": "H 91%", "motion": "stretches C–H"}, {"frequency_cm-1": 3191, "symmetry": "Ag", "relative_intensity": null, "raman_active": true, "kinetic_energy": "H 92%", "motion": "stretches C–H"}, {"frequency_cm-1": 3192, "symmetry": "Au", "relative_intensity": 0, "raman_active": false, "kinetic_energy": "H 92%", "motion": "stretches C–H"}, {"frequency_cm-1": 3205, "symmetry": "Au", "relative_intensity": 0, "raman_active": false, "kinetic_energy": "H 92%", "motion": "stretches C–H"}, {"frequency_cm-1": 3205, "symmetry": "Ag", "relative_intensity": null, "raman_active": true, "kinetic_energy": "H 92%", "motion": "stretches C–H"}]}, "structure": {"cell": {"a": 4.599, "b": 9.6, "c": 9.86, "alpha": 76.11, "beta": 80.51, "gamma": 79.32}, "sites": [["Mn", "1a", 0, 0, 0], ["H", "2i", 0.0697, 0.8255, 0.7488], ["H", "2i", 0.1698, 0.6371, 0.3081], ["H", "2i", 0.2987, 0.5943, 0.8848], ["H", "2i", 0.319, 0.2012, 0.6223], ["H", "2i", 0.4038, 0.4039, 0.4457], ["H", "2i", 0.4856, 0.2357, 1.0117], ["C", "2i", 0.0105, 0.7254, 0.7373], ["C", "2i", 0.0749, 0.4643, 0.7983], ["C", "2i", 0.1183, 0.5347, 0.2975], ["C", "2i", 0.1432, 0.5952, 0.813], ["C", "2i", 0.1985, 0.3259, 0.8856], ["C", "2i", 0.1925, 0.2718, 0.355], ["C", "2i", 0.2475, 0.4042, 0.3744], ["C", "2i", 0.3493, 0.1328, 0.4278], ["C", "2i", 0.4042, 0.1144, 0.5667], ["C", "2i", 0.4269, 0.0273, 0.2086], ["C", "2i", 0.4496, 0.0151, 0.3614], ["O", "2i", 0.1009, 0.2119, 0.8951], ["O", "2i", 0.2387, 0.9661, 0.1776], ["O", "2i", 0.3882, 0.9015, 0.8801], ["O", "2i", 0.4171, 0.3337, 0.9519]], "relaxed_in": "r²SCAN+rVV10", "starting_structure": "a measured one from the Crystallography Open Database"}, "ground_state": {"method": "r²SCAN+rVV10", "program": "dft", "energy_above_hull_meV_per_atom": 188, "magnetic_order": "antiferromagnetic"}, "notes_on_the_results": {"notes": ["The Born charges, as means over directions and each element's atoms, are 2.89 for Mn, 0.25 for H, 0.32 for C and −1.60 for O. A line's dipole needn't follow from the mean Born charges, since their principal values run from −0.13 to 2.09 for H, from −1.73 to 3.99 for C and from −3.20 to −0.43 for O.", "A proton lies in a short hydrogen bond, which harmonic vibrations describe poorly.", "The remaining notes are on the crystal's structure and ground state.", "Its volume ends 9% smaller than in the measured structure from which it began."]}, "run_times": {"this_property": ["r²SCAN+rVV10 finite-difference Γ-point phonons with their ground state (86 atoms, 3×3×3 k-mesh, spin-polarised): 68 min on 16 vCPUs (Intel Xeon).", "r²SCAN+rVV10 single point with Berry-phase polarisation, 130 runs (86 atoms, 36 k-points, spin-polarised): 22 s to 3.2 min each on 16 vCPUs, summing to 2.7 h.", "HSE06 single point (86 atoms, 8 k-points, spin-polarised): 1.9 min on 16 vCPUs (Intel Xeon).", "HSE06 DFPT permittivity and Born charges with their ground state (86 atoms, 8 k-points, further k-points of its own for the field's response, spin-polarised): 17 min on 32 vCPUs (AMD EPYC).", "Together these used 70 vCPU-hours."]}}